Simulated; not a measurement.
{"formula": "SrScBi", "space_group": "I4/mmm", "property": "plasma frequency and Fermi velocity", "method": {"name": "r²SCAN+rVV10", "program": "The DFT code and BoltzTraP2 26.3.1", "known_error": "In our tests on 28 metals, its plasma frequencies missed the measured ones by 13% in the median and were mostly too high, most of all in the magnets Fe and FeSn, at 1.7 and 2.6 times the measured."}, "notes": ["BoltzTraP2 interpolated the bands from 108 irreducible k-points. The sums over the Fermi surface are at 300 K, without spin–orbit coupling. The plasma frequency is Drude's, unscreened. All electrons are taken to have one mean free path λ, which isn't calculated. Correlations that make electrons heavier are left out.", "These are the figures of the magnetic order that is given, and can change much with that order.", "The remaining notes are on the crystal's structure and ground state.", "r²SCAN+rVV10 can give a metal moments that are too large, or that the real one lacks, and can choose the wrong order."], "caution": "The crystal's structure or ground state is in some doubt; see the notes after the results.", "values": {"plasma_frequency_eV": 2.15, "rms_fermi_velocity_1e5_m_per_s": 2.86, "resistivity_times_mean_free_path_1e-16_ohm_m2": 34.3, "lowest_plasma_frequency_eV": 1.01, "highest_plasma_frequency_eV": 2.53, "resistivity_times_mean_free_path_along_best_axis_1e-16_ohm_m2": 25.6, "resistivity_times_mean_free_path_along_worst_axis_1e-16_ohm_m2": 107, "spin_polarisation_of_current_percent": 46}, "structure": {"cell": {"a": 4.697, "c": 17.089}, "sites": [["Sr", "4e", 0, 0, 0.1706], ["Sc", "4c", 0, 0.5, 0], ["Bi", "4e", 0, 0, 0.3758]], "relaxed_in": "r²SCAN+rVV10", "starting_structure": "a calculated one from the Alexandria database"}, "ground_state": {"method": "r²SCAN+rVV10", "program": "dft", "energy_above_hull_meV_per_atom": 25, "magnetic_order": "ferromagnetic", "kind_of_order_is_decided_in_this_method": false}, "notes_on_the_results": {"notes": ["The plasma frequency is 2.53 eV in the ab plane and 1.01 along c, with a root mean square of 2.15.", "The resistivity times λ is 25.6 × 10⁻¹⁶ Ω m² in the ab plane and 107 along c, with a harmonic mean of 34.3.", "The mean plasma frequency is 1.83 eV for the majority spin and 1.12 eV for the minority spin, which add in squares. In these sums the two spins have 0.53 and 0.15 states per eV and atom, with root-mean-square velocities of 2.76 and 3.19 × 10⁵ m/s. With one relaxation time, the current's spin polarisation is 46%, in favour of the majority spin.", "The remaining notes are on the crystal's structure and ground state.", "The magnetic order is undecided, since the lowest states are too close to rank with confidence."]}, "run_times": {"this_property": ["r²SCAN+rVV10 single point with band energies, 3 runs (6 atoms, 512 k-points, spin-polarised): from 11 s (bands at 48 k-points) to 32 s (bands at 320 k-points) on 16 vCPUs (AMD EPYC), summing to 58 s.", "BoltzTraP2, band interpolation and Boltzmann transport, 2 runs (6 atoms, 9 bands): 4 s (48 irreducible k-points) and 4 s (108 irreducible k-points) on 4 vCPUs (AMD EPYC).", "Together these used 16 vCPU-minutes."]}}